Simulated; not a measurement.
{"formula": "CeVSbO6", "space_group": "P-31c", "property": "orbital make-up of the electronic states", "method": {"name": "r²SCAN+U (U = 1 eV on V), with Löwdin's projections of the states", "program": "our DFT code", "known_error": "In our tests on eleven compounds of Cr to Ni, VASP's U, which acts on other orbitals than our DFT code's, gave the d states 1 to 9 points more of the valence edge, in one made the lowest empty state another band's, and moved the d states' centre up by up to 0.4 eV and the anion's p down by up to 0.6 in the five where those were compared, while another choice of orbitals often changes a share by 10 to 60% of itself."}, "notes": ["Our DFT code projects the states on free atoms' orbitals, made orthogonal by Löwdin's method, and our own script averages over energy, so counts and shares are approximate.", "A shell's centre is the mean energy of the middle 80% of its filled states, over all its element's atoms, and its marks are the means around their 10% and 90% points. Its count includes its share of the bonds, so a formally empty shell has one too.", "What a shell has below the lowest energy that is counted, as in the 2s bands of N, O and F, is left out, so its count can be short.", "Energies are from the valence-band top, and states are counted down to −12 eV, or −17 for Sb 5s. A shell may have gaps between its marks, so its centre is a mean and needn't be a level. Weight in a distant band can pull a mark far out, and the centre too.", "The U lowers the filled states of the shell that it acts on and raises the empty ones, so these figures depend on its size.", "The shares of the highest filled and the lowest empty state are means over any states that are degenerate with them. Those within 0.3 eV can differ, since a flatter band nearby can outweigh that state.", "The rest of the states lies in shells that aren't named, such as most elements' outer s, or in no orbital, as between the atoms. Most metals' empty p shells aren't projected on, so their neighbours' counts and shares take in part of that weight.", "The d shell of Ce is wide enough to take in part of the neighbours' states, so its weight in the filled states can be too high.", "These states are calculated without spin–orbit coupling, which would split Ce 4f and Sb 5p.", "The remaining notes are on the crystal's structure and ground state.", "r²SCAN leaves the 4f electron of trivalent Ce at the Fermi level, which can make an insulator a metal. A partly filled 4f shell has several states in r²SCAN, and a calculation can end in one that is up to 0.1 eV per atom above the lowest.", "In our tests on oxides, the gap in r²SCAN with a U missed measured ones by 0.5 eV on average, and was about as often too wide as too narrow.", "r²SCAN+U can choose the wrong magnetic order, or give one to a crystal that really has none."], "caution": "The crystal's structure or ground state is in some doubt; see the notes after the results.", "structure": {"cell": {"a": 5.198, "c": 9.797}, "sites": [["Ce", "2b", 0, 0, 0], ["V", "2c", "1/3", "2/3", 0.25], ["Sb", "2d", "2/3", "1/3", 0.25], ["O", "12i", 0.0017, 0.3578, 0.6397]], "relaxed_in": "r²SCAN+U (U = 1 eV on V)", "starting_structure": "a calculated one from the Alexandria database"}, "values": {"filled_shells": {"Ce 5d": {"electrons_per_atom": 1.2, "centre_eV": -4.75, "lower_mark_eV": -6.8, "upper_mark_eV": -2.8}, "Ce 4f": {"electrons_per_atom": 0.9, "centre_eV": -2.43, "lower_mark_eV": -4.8, "upper_mark_eV": -0.2}, "V 3d": {"electrons_per_atom": 3.0, "centre_eV": -2.56, "lower_mark_eV": -5.9, "upper_mark_eV": -0.2}, "Sb 5s": {"electrons_per_atom": 0.7, "centre_eV": -9.25, "lower_mark_eV": -9.4, "upper_mark_eV": -7.5}, "Sb 5p": {"electrons_per_atom": 1.0, "centre_eV": -6.23, "lower_mark_eV": -6.7, "upper_mark_eV": -4.8}, "O 2p": {"electrons_per_atom": 4.9, "centre_eV": -3.99, "lower_mark_eV": -6.4, "upper_mark_eV": -2.5}}, "shares_within_0.3_eV_of_the_valence_band_top_percent": {"V 3d": 66, "O 2p": 16, "Ce 4f": 15, "Ce 5d": 1, "the rest": 1}, "shares_within_0.3_eV_of_the_conduction_band_bottom_percent": {"Ce 4f": 96, "O 2p": 2, "V 3d": 1}, "shares_of_the_highest_filled_state_percent": {"V 3d": 68, "O 2p": 22, "Ce 4f": 7, "the rest": 3}, "shares_of_the_lowest_empty_state_percent": {"Ce 4f": 99, "Sb 5s": 1}, "other_spins_edge_below_the_valence_band_top_eV": 2.14, "other_spins_edge_above_the_conduction_band_bottom_eV": 0.28, "top_and_bottom_have_opposite_spins": false}, "ground_state": {"method": "r²SCAN+U", "program": "our DFT code", "energy_above_hull_meV_per_atom": 64, "magnetic_order": "ferromagnetic"}, "notes_on_the_results": {"notes": ["The remaining notes are on the crystal's structure and ground state.", "The electrons with a U may settle in several states, and this is the lowest that a search found in this cell."]}, "run_times": {"this_property": ["Our DFT code, r²SCAN+U single point with density of states (18 atoms, 147 k-points, 864-point k-mesh for the density of states, spin-polarised): 30 s on 16 vCPUs (AMD EPYC)."]}}